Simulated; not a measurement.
{"material": "amorphous Mg₃₁Al₃₀Si₂₆B₁₃ oxide", "family": "silicate glasses and oxynitrides", "design": {"base": "Si", "second": "B", "second_percent": 13, "third": "Al", "third_percent": 30, "fourth": "Mg", "fourth_percent": 31, "nitrogen": 0}, "nominal_atomic_percent": {"Al": 12.12, "B": 5.25, "Mg": 12.53, "O": 59.6, "Si": 10.51}, "method": "One cell of this glass, which learned potentials quenched from the melt and DFT then relaxed. One cell's values scatter about the glass's. Springs kept the hot anions from pairing. So fast a quench leaves more disorder than a real glass has, and the composition may really crystallise or unmix. VASP then calculated the cells in r²SCAN+rVV10 at one k-point, without spin. A cell counts as relaxed if no force is over 0.15 eV/Å. A learned potential proposes how the ions follow a strain or a field, and directions in which it slides are pinned. That can leave one cell's modulus a fifth too high. The moduli are Voigt's averages, an upper bound. Neighbours are counted within 1.32 times the cation's usual distance to its three nearest anions, and their means are over the cations. The mean bond length averages each kind of bond's median. The formation energy is from the elements' crystals and molecules, whose runs had their own cutoff and k-meshes, with no correction. The electrons' responses are plain r²SCAN's. The spectrum is of independent electrons on a finer mesh, with the empty bands raised by HSE06's shift. Tauc's line is fitted where α is 30,000 to 200,000 per cm, and no gap is given where it ends well below the cells' lowest transitions. The index is at 633 nm, from ε∞ in a finite field, with that spectrum's dispersion.", "check_against_measurements": {"summary": "Against measurements on dense films and bulk glasses of oxides and oxynitrides, this method's mean error, and its root-mean-square error in a change, were: density 1% low and 5% (45 cases); Young's modulus 18% low and 21% (29 cases); index 1% high and 3% (34 cases); dielectric constant κ 3% low and 37% (76 cases); Tauc gap 13% low and 23% (31 cases, and 1 with no value). Over amorphous materials of all sorts, they were 1% high and 2% for 50 bond lengths, and 1% high and 13% for 53 coordination numbers. No formation energy or thermal conductivity was compared.", "properties": {"density": {"bar": "met", "least_change_taken_as_resolved": "12%"}, "Young's modulus": {"bar": "missed, with an error in a change of 21% (23% among films), against a bar of 11% and 64% for predicting no change", "least_change_taken_as_resolved": "26%"}, "refractive index": {"bar": "missed, with an error in a change of 4.1% among films, against a bar of 3.5% and 19% for predicting no change", "least_change_taken_as_resolved": "7%"}, "dielectric constant κ": {"bar": "missed, with an error in a change of 37% (45% among films), against a bar of 15% and 90% for predicting no change", "least_change_taken_as_resolved": "57%"}, "Tauc gap": {"bar": "missed, with an error in a change of 23%, against a bar of 9% and 39% for predicting no change", "least_change_taken_as_resolved": "26%"}, "mean bond length": {"bar": "missed, with an error in a change of 2.7% among films, against a bar of 2% and 22% for predicting no change", "least_change_taken_as_resolved": "4%"}, "mean coordination number": {"bar": "missed, with an error in a change of 13% (15% among films), against a bar of 10% and 69% for predicting no change", "least_change_taken_as_resolved": "17%"}}}, "atoms_in_the_cell": {"Al": 11, "B": 5, "Mg": 12, "O": 58, "Si": 11}, "density_g_per_cm3": 2.681, "youngs_modulus_gpa": 89.405, "mean_coordination": 4.231, "mean_bond_length_angstrom": 1.804, "formation_energy_ev_per_atom": -2.973, "static_dielectric_constant": 7.085, "refractive_index": 1.582, "tauc_gap_ev": 5.635, "bulk_modulus_gpa": 67.834, "shear_modulus_gpa": 34.915, "electronic_dielectric_constant": 2.47, "hse06_gap_between_levels_at_gamma_ev": 5.17, "failures": [], "structure_from_the_learned_potential": {"cubic_cell_side_angstrom": 10.54, "positions_angstrom": {"Al": [[4.671, 0.255, 7.74], [3.874, 1.59, 1.136], [2.971, 5.503, 2.707], [2.671, 8.888, 8.907], [2.851, 5.415, 5.84], [1.841, 3.845, 0.312], [1.667, 3.052, 4.808], [8.481, 9.762, 6.23], [9.939, 4.921, 2.218], [6.161, 10.531, 9.987], [1.16, 0.724, 0.041]], "B": [[3.04, 2.386, 7.152], [7.393, 1.252, 7.778], [9.658, 7.559, 7.972], [7.828, 1.295, 1.257], [1.315, 7.828, 6.645]], "Mg": [[0.618, 6.57, 9.806], [7.129, 7.326, 8.719], [5.422, 7.32, 3.179], [3.122, 8.891, 5.442], [10.344, 1.592, 7.599], [9.386, 2.789, 10.189], [10.339, 5.947, 5.544], [2.954, 8.56, 1.012], [4.003, 6.179, 10.093], [5.467, 2.854, 9.152], [10.499, 2.198, 2.338], [8.151, 4.256, 7.772]], "O": [[10.508, 8.605, 2.913], [1.318, 4.765, 6.569], [9.635, 10.176, 4.971], [1.722, 9.968, 4.178], [4.682, 7.57, 1.072], [0.137, 2.422, 5.665], [4.981, 7.086, 8.448], [2.358, 2.128, 0.309], [0.428, 8.033, 5.44], [7.998, 4.147, 9.858], [10.507, 6.059, 3.574], [1.461, 4.735, 9.322], [6.955, 7.916, 2.246], [1.854, 2.573, 7.897], [1.893, 8.991, 7.264], [4.449, 5.266, 6.4], [10.059, 3.624, 3.573], [3.009, 2.625, 5.841], [4.722, 8.791, 4.187], [4.196, 9.746, 8.984], [6.99, 1.058, 2.342], [2.901, 4.998, 1.046], [8.209, 2.074, 4.662], [6.868, 5.665, 7.575], [6.404, 0.316, 8.185], [6.599, 8.842, 10.173], [0.13, 6.454, 1.178], [5.073, 1.328, 10.461], [8.285, 5.101, 1.832], [9.261, 7.0, 9.116], [8.858, 2.132, 1.431], [7.113, 2.543, 7.933], [2.445, 7.389, 9.834], [3.307, 0.124, 2.078], [0.277, 3.763, 1.101], [5.998, 4.174, 1.031], [4.73, 5.429, 3.048], [2.244, 7.203, 2.614], [4.134, 1.913, 7.816], [0.393, 7.08, 7.528], [8.979, 4.495, 5.831], [0.727, 0.459, 1.803], [10.492, 1.3, 9.53], [5.804, 0.898, 4.514], [4.723, 4.612, 8.958], [8.546, 0.719, 7.231], [4.422, 10.132, 6.184], [9.999, 3.537, 8.169], [2.442, 7.102, 6.025], [1.749, 1.983, 3.428], [6.948, 9.348, 5.583], [6.348, 3.38, 3.587], [7.61, 0.776, 0.035], [6.82, 6.406, 0.011], [2.362, 4.704, 4.222], [8.836, 8.384, 7.271], [1.91, 9.764, 10.258], [4.176, 2.859, 2.281]], "Si": [[0.991, 3.978, 7.971], [0.58, 7.157, 2.546], [1.95, 0.478, 2.891], [5.573, 9.911, 5.02], [6.866, 1.853, 3.757], [6.314, 7.775, 0.817], [0.212, 9.237, 4.385], [5.316, 3.958, 2.492], [5.25, 5.639, 7.768], [7.371, 4.945, 0.547], [9.363, 3.181, 4.981]]}}, "structure_relaxed_by_dft": {"cubic_cell_side_angstrom": 10.519, "positions_angstrom": {"Al": [[4.665, 0.272, 7.713], [3.862, 1.589, 1.131], [2.955, 5.509, 2.7], [2.712, 8.86, 8.891], [2.845, 5.394, 5.823], [1.84, 3.839, 0.313], [1.653, 3.059, 4.782], [8.454, 9.745, 6.227], [9.925, 4.902, 2.209], [6.116, 10.497, 9.943], [1.161, 0.707, 0.027]], "B": [[3.045, 2.398, 7.124], [7.384, 1.262, 7.75], [9.63, 7.543, 7.972], [7.8, 1.289, 1.238], [1.32, 7.811, 6.649]], "Mg": [[0.634, 6.56, 9.774], [7.115, 7.332, 8.714], [5.449, 7.285, 3.216], [3.108, 8.863, 5.427], [10.345, 1.568, 7.572], [9.333, 2.743, 10.135], [10.316, 5.943, 5.527], [2.959, 8.538, 1.02], [4.008, 6.16, 10.081], [5.489, 2.87, 9.149], [10.476, 2.181, 2.329], [8.139, 4.264, 7.752]], "O": [[10.454, 8.588, 2.903], [1.309, 4.761, 6.561], [9.612, 10.161, 4.973], [1.714, 9.932, 4.165], [4.681, 7.553, 1.084], [0.144, 2.413, 5.661], [4.96, 7.095, 8.428], [2.346, 2.12, 0.303], [0.419, 8.009, 5.434], [7.957, 4.12, 9.84], [10.479, 6.046, 3.561], [1.46, 4.723, 9.305], [6.964, 7.889, 2.265], [1.851, 2.558, 7.876], [1.908, 8.981, 7.26], [4.447, 5.262, 6.377], [10.062, 3.613, 3.571], [3.007, 2.663, 5.818], [4.702, 8.762, 4.179], [4.237, 9.734, 8.978], [6.965, 1.05, 2.331], [2.902, 4.995, 1.042], [8.197, 2.065, 4.647], [6.863, 5.68, 7.56], [6.394, 0.324, 8.149], [6.599, 8.826, 10.169], [0.13, 6.436, 1.161], [5.058, 1.339, 10.433], [8.267, 5.08, 1.839], [9.227, 6.962, 9.107], [8.84, 2.119, 1.422], [7.107, 2.554, 7.904], [2.458, 7.368, 9.816], [3.313, 0.123, 2.076], [0.282, 3.748, 1.101], [5.967, 4.169, 1.039], [4.709, 5.418, 3.057], [2.228, 7.202, 2.608], [4.141, 1.929, 7.791], [0.398, 7.072, 7.538], [8.964, 4.489, 5.822], [0.73, 0.442, 1.787], [10.461, 1.261, 9.497], [5.786, 0.898, 4.512], [4.72, 4.615, 8.936], [8.538, 0.728, 7.21], [4.39, 10.121, 6.165], [9.973, 3.512, 8.164], [2.436, 7.081, 6.019], [1.731, 1.966, 3.425], [6.921, 9.323, 5.582], [6.334, 3.376, 3.587], [7.57, 0.793, 0.005], [6.8, 6.39, 0.019], [2.342, 4.704, 4.202], [8.817, 8.384, 7.278], [1.947, 9.748, 10.229], [4.15, 2.847, 2.291]], "Si": [[0.985, 3.962, 7.956], [0.564, 7.148, 2.532], [1.949, 0.467, 2.884], [5.547, 9.889, 5.01], [6.849, 1.846, 3.749], [6.314, 7.76, 0.835], [0.198, 9.214, 4.375], [5.287, 3.949, 2.502], [5.243, 5.648, 7.743], [7.348, 4.929, 0.555], [9.349, 3.171, 4.972]]}}, "run_times": ["melt and quench on the learned potential PET-MAD-S 1.6 (with VASP's single points, to correct its pressure), 6 runs (97 to 104 atoms): 5,307 to 8,436 s each on 4 vCPUs (AMD EPYC, Intel Xeon).", "r²SCAN+rVV10 relaxation in VASP, 6 runs (97 to 104 atoms): 204 to 555 s each on 16 vCPUs (AMD EPYC, Intel Xeon).", "r²SCAN response to a field in VASP, 4 runs (97 to 104 atoms): 877 to 1,299 s each on 16 vCPUs (AMD EPYC).", "r²SCAN+rVV10 force constants in VASP, 4 runs (97 to 104 atoms): 390 to 563 s each on 16 vCPUs (AMD EPYC, Intel Xeon).", "r²SCAN+rVV10 elastic constants in VASP, 6 runs (97 to 104 atoms): 595 to 1,580 s each on 16 vCPUs (AMD EPYC, Intel Xeon).", "HSE06 levels in VASP, 4 runs (97 to 104 atoms): 91 to 137 s each on 16 vCPUs (AMD EPYC).", "r²SCAN optical spectrum in VASP, 4 runs (97 to 104 atoms): 376 to 820 s each on 16 vCPUs (AMD EPYC, Intel Xeon)."]}